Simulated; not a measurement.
{"formula": "HfVIrAl", "space_group": "F-43m", "property": "effective masses", "method": {"name": "r²SCAN without spin–orbit coupling or phonons, as the bare bands' conductivity masses, averaged over each edge's carriers at 300 K", "program": "The DFT code and BoltzTraP2 26.3.1", "known_error": "We have no test on magnets, whose masses depend strongly on the functional."}, "notes": ["The distance to the next band is the least at one k-point, among the states within 0.1 eV of the edge.", "A density-of-states mass is that of one band with both spins which would hold as many carriers.", "Spin–orbit coupling on its heavy atoms can change the masses markedly.", "Spin–orbit coupling splits a degenerate valence top, and in our tests on nine cubic crystals made the holes' density-of-states mass 1.8 times lighter.", "The moments are held in their order, which a real crystal may have lost at 300 K. Another order, even of nearly the same energy, can halve or double a heavy mass.", "Coordinates of k are in the reciprocal axes of the conventional cell.", "The remaining notes are on the crystal's structure and ground state.", "In an intermetallic compound, boride, carbide or silicide of a transition metal, the gap in r²SCAN can be too wide as well as too narrow.", "r²SCAN can choose the wrong magnetic order, or give one to a crystal that really has none."], "caution": "Some of these results are doubtful; see the notes after them.", "structure": {"cell": {"a": 6.33}, "sites": [["Hf", "4a", 0, 0, 0], ["V", "4c", 0.25, 0.25, 0.25], ["Ir", "4d", 0.75, 0.75, 0.75], ["Al", "4b", 0.5, 0.5, 0.5]], "relaxed_in": "r²SCAN", "starting_structure": "a calculated one from the Alexandria database"}, "values": {"electron_mass_mₑ": 1.1, "electron_density_of_states_mass_mₑ": 3.7, "effective_density_of_conduction_states_at_300_K_per_cm3": 1.8e+20, "conduction_bottom_at": "near k = (0.54, 0.54, 0)", "distance_to_the_next_conduction_band_of_its_spin_eV": 0.33, "distance_to_the_conduction_bottom_of_the_other_spin_eV": 0.33, "hole_mass_mₑ": 0.47, "hole_density_of_states_mass_mₑ": 0.58, "effective_density_of_valence_states_at_300_K_per_cm3": 1.1e+19, "valence_top_at": "Γ", "distance_to_the_next_valence_band_of_its_spin_eV": 0.0, "distance_to_the_valence_top_of_the_other_spin_eV": 0.58}, "ground_state": {"method": "r²SCAN", "program": "dft", "energy_above_hull_meV_per_atom": 0, "magnetic_order": "ferromagnetic"}, "notes_on_the_results": {"notes": ["Three bands of one spin meet at the valence top, to within 5 meV.", "The gap of these bands, 0.76 eV, is well under HSE06's, 1.46, but HSE06 can overstate the gaps of such compounds, so either may be the nearer."]}, "run_times": {"this_property": ["r²SCAN single point with band energies, 6 runs (4 atoms, 9×9×9 k-mesh, spin-polarised): from 9 s (bands at 24 k-points) to 35 s (bands at 320 k-points) on 4 vCPUs (AMD EPYC), summing to 1.8 min.", "BoltzTraP2, band interpolation and Boltzmann transport (4 atoms, 8 bands, 470 irreducible k-points): 30 s on 4 vCPUs (AMD EPYC).", "Together these used 9.2 vCPU-minutes."]}}